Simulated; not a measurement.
{"formula": "Cu4Zn", "space_group": "C2/m", "property": "optical response and colour of a metal", "method": {"name": "r²SCAN", "program": "dft", "known_error": "In our tests on 21 metals, its reflectance near 633 nm missed the measured one by 4 percentage points in the median, but by 19 to 28 in copper, TiN and AuAl₂, and in an earlier test by 38 in VN."}, "notes": ["The spectrum is that of independent particles, without local fields or spin–orbit coupling. The free electrons' damping isn't calculated, but taken as 0.1 eV. The transitions between bands are smeared by 0.1 eV, and their lifetimes, which would smooth peaks and dips, are left out.", "A reflectance is a flat surface's at normal incidence, and the colour is that of its mirror reflection in daylight. They and ε are means over polarisations. The film is free-standing and has that mean ε, and the sunlight is AM1.5G. The sphere is far smaller than the wavelength, and a value for a range is a mean over photon energy.", "r²SCAN puts the filled d bands of Cu too high, so any transitions from them begin too low, in a true metal by some tenths of an eV.", "The lowest plasmon is taken as the first energy at which ε₁ rises through zero with an ε₂ under 2, or under 5 if that zero is sharp. The strongest peak of energy loss can lie far higher. Over 8 eV ε₁ often grazes zero, so the plasmon can be many eV wide, and another zero could have counted. Its energy hasn't been tested against measurement.", "The remaining notes are on the crystal's structure and ground state.", "Another structure of this formula, one from Alexandria in space group I4/m, lies 10 meV per atom below the crystal."], "structure": {"cell": {"a": 8.469, "b": 2.582, "c": 6.259, "beta": 120.18}, "sites": [["Cu", "4i", 0.1981, 0, 0.7973], ["Cu", "4i", 0.3988, 0, 0.5967], ["Zn", "2a", 0, 0, 0]], "relaxed_in": "r²SCAN", "starting_structure": "a calculated one from the Alexandria database"}, "values": {"unscreened_plasma_energy_of_free_electrons_eV": 9.09, "least_unscreened_plasma_energy_over_polarisations_eV": 8.97, "polarisation_of_plasmon_and_onset": "none, as they are those of the mean ε", "lowest_plasmon_eV": 10.45, "interband_onset_eV": null, "reflectance_percent": {"450 nm": 55, "550 nm": 71, "633 nm": 88, "650 nm": 90}, "permittivity_at_633_nm": {"ε1": -13, "ε2": 3.6}, "interband_ε2": {"0.5 eV": 29, "0.75 eV": 8.1, "1 eV": 3.7, "1.25 eV": 2.2, "1.5 eV": 1.5, "2 eV": 3.0, "3 eV": 5.8, "5 eV": 6.4}, "plasmonic_quality_−ε1/ε2_at_633_nm": 3.7, "colour_CIELAB": {"L*": 88, "a*": 5, "b*": 15, "C*": 16}, "sunlight_absorbed_by_an_opaque_piece_percent": 17, "daylight_through_a_10_nm_film_percent": 48, "width_of_hyperbolic_range_eV": 0.0, "absorption_of_a_small_sphere_in_water_um2_per_um3": {"400 to 700 nm": 30, "700 to 1350 nm": 0.61}, "mean_interband_ε2_from_800_to_2500_nm": 6.4}, "ground_state": {"method": "r²SCAN", "program": "dft", "energy_above_hull_meV_per_atom": 14, "magnetic_order": "none"}, "notes_on_the_results": {"notes": ["The free electrons' plasma energy is 9.09 eV (9.3 at 29° from a, 9.0 at 59° from c and 9.0 along b). With the transitions between bands, the lowest plasmon lies at 10.45 eV, where the mean ε₁ rises through zero and ε₂, with the free electrons' part, is 1.7.", "Up to 8 eV, the mean ε₂ of the transitions between bands has a local peak of 8.2 at 3.7 eV. It is already over 1 at 0.3 eV, the lowest energy that is looked at, so no onset is given. A clear window, in which it stays under 1 just above the plasmon, is looked for only where the plasmon lies under 5 eV.", "At 633 nm, depending on the polarisation, the reflectance runs from 86 to 90%, a contrast of 4 points.", "Between 0.5 and 5 eV, a small sphere of it in water absorbs with its most prominent peak at 3.04 eV, where its cross-section for each volume is 52 μm² per μm³ and ε is −2.8 + 6.0i for the polarisation that absorbs most. By 5 eV that cross-section has risen further, to 82. The sphere's plasmon needs ε₁ near −3.5 and a small ε₂."]}, "run_times": {"this_property": ["r²SCAN single point with independent-particle optics (5 atoms, 1,080 k-points, 540-point k-mesh for the optics, 66 bands, k·p interpolation between the k-points): 1.8 min on 4 vCPUs (Intel Xeon)."]}}